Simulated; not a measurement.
{"material": "amorphous As₃₉Se₅₅S₆", "family": "selector and phase-change alloys", "design": {"base": "Se", "second": "As", "second_percent": 39, "third": "S", "third_percent": 6, "fourth": null, "fourth_percent": 0}, "nominal_atomic_percent": {"As": 39.0, "S": 6.0, "Se": 55.0}, "method": "One cell of this glass, which learned potentials quenched from the melt and DFT then relaxed. One cell's values scatter about the glass's. The melts were cooled under a load, which was chosen to bring six trial glasses near their measured densities. So fast a quench leaves more disorder than a real glass has, and the composition may really crystallise or unmix. VASP then calculated the cells in r²SCAN+rVV10 at one k-point, without spin. A cell counts as relaxed if no force is over 0.15 eV/Å. A learned potential proposes how the ions follow a strain or a field, and directions in which it slides are pinned. That can leave one cell's modulus a fifth too high. The moduli are Voigt's averages, an upper bound. Neighbours are counted within 0.4 Å of the sum of their covalent radii but not across four-membered rings, and their means are over the atoms. The mean bond length averages each kind of bond's median. The formation energy is from the elements' crystals and molecules, whose runs had their own cutoff and k-meshes, with no correction. The electrons' responses are plain r²SCAN's. The spectrum is of independent electrons on a finer mesh, with the empty bands raised by HSE06's shift. Tauc's line is fitted where α is 100,000 to 400,000 per cm. The index is at 1550 nm, from that spectrum alone. The index leaves out the defects' absorption, below the Tauc gap or under 0.25 eV in r²SCAN. A nearly gapless cell's index can be a fifth from the others'.", "check_against_measurements": {"summary": "Against measurements on chalcogenide films and glasses, this method's mean error, and its root-mean-square error in a change, were: density 3% low and 4% (32 cases, and 1 with no value); Young's modulus 14% low and 20% (32 cases); index 7% high and 11% (18 cases); dielectric constant κ 4% high and 24% (8 cases, and 2 with no value); Tauc gap 22% low and 29% (27 cases). Over amorphous materials of all sorts, they were 1% high and 2% for 50 bond lengths, and 1% high and 13% for 53 coordination numbers. Between like materials the Tauc gap did no better than predicting no change. There were too few cases to judge dielectric constant κ. No formation energy or thermal conductivity was compared.", "properties": {"density": {"bar": "met", "least_change_taken_as_resolved": "10%"}, "Young's modulus": {"bar": "missed, with an error in a change of 20%, against a bar of 13% and 44% for predicting no change", "least_change_taken_as_resolved": "22%"}, "refractive index": {"bar": "missed, with an error in a change of 11%, against a bar of 3.5% and 22% for predicting no change", "least_change_taken_as_resolved": "13%"}, "mean bond length": {"bar": "missed, with an error in a change of 2.7% among films, against a bar of 2% and 22% for predicting no change", "least_change_taken_as_resolved": "4%"}, "mean coordination number": {"bar": "missed, with an error in a change of 13% (15% among films), against a bar of 10% and 69% for predicting no change", "least_change_taken_as_resolved": "17%"}}, "failed": {"Tauc gap, between like materials": "an error in a change of 29%, against a bar of 9% and 24% for predicting no change"}}, "atoms_in_the_cell": {"As": 40, "S": 6, "Se": 56}, "density_g_per_cm3": 4.174, "youngs_modulus_gpa": 12.689, "mean_coordination": 2.392, "mean_bond_length_angstrom": 2.409, "formation_energy_ev_per_atom": -0.045, "static_dielectric_constant": 9.43, "refractive_index": 2.702, "tauc_gap_ev": 1.679, "bulk_modulus_gpa": 11.355, "shear_modulus_gpa": 4.829, "electronic_dielectric_constant": 7.019, "hse06_gap_between_levels_at_gamma_ev": 1.888, "failures": [], "structure_from_the_learned_potential": {"cubic_cell_side_angstrom": 14.443, "positions_angstrom": {"As": [[11.253, 6.969, 0.553], [4.051, 3.332, 0.767], [11.399, 10.32, 7.146], [7.891, 5.456, 3.938], [0.458, 13.678, 3.997], [8.436, 0.28, 2.218], [8.828, 5.45, 7.319], [4.806, 9.55, 13.359], [5.995, 0.558, 1.641], [10.324, 13.488, 5.68], [13.605, 10.759, 0.494], [9.662, 13.543, 13.574], [5.868, 10.097, 2.27], [10.145, 9.181, 9.943], [5.379, 6.004, 13.597], [0.471, 0.282, 11.86], [7.816, 7.81, 1.048], [12.906, 5.072, 5.238], [6.199, 13.191, 12.443], [9.681, 10.047, 13.933], [11.993, 4.485, 8.87], [5.614, 3.596, 10.075], [5.361, 7.34, 4.663], [10.989, 2.836, 2.817], [12.436, 14.407, 0.764], [14.191, 7.725, 1.534], [0.706, 7.662, 7.581], [1.806, 11.621, 12.781], [8.057, 12.269, 9.865], [5.144, 0.39, 9.477], [7.642, 6.343, 10.955], [1.149, 1.43, 1.615], [14.343, 4.261, 2.355], [3.169, 0.754, 8.045], [3.402, 0.475, 4.693], [10.759, 4.577, 12.295], [11.43, 0.93, 10.504], [1.594, 4.082, 7.788], [0.069, 11.498, 6.535], [7.621, 11.47, 5.359]], "S": [[3.762, 4.455, 13.235], [9.35, 9.549, 7.837], [4.382, 9.121, 3.696], [7.828, 8.815, 13.439], [0.068, 3.036, 0.451], [6.268, 11.425, 11.011]], "Se": [[1.781, 13.008, 10.788], [7.924, 14.332, 11.165], [12.495, 5.266, 13.841], [4.37, 11.21, 0.706], [0.646, 6.645, 9.789], [6.307, 2.575, 0.35], [4.46, 13.832, 6.537], [4.518, 1.804, 11.316], [12.083, 2.559, 12.139], [5.259, 1.663, 3.65], [7.618, 12.518, 14.329], [11.366, 6.124, 10.497], [0.02, 12.997, 0.986], [8.767, 2.224, 3.567], [9.901, 11.427, 4.48], [2.743, 12.995, 3.417], [7.429, 4.03, 11.636], [11.35, 8.497, 13.105], [0.436, 1.873, 10.031], [3.057, 1.229, 0.156], [1.87, 5.953, 6.278], [6.283, 12.171, 3.468], [3.67, 2.997, 7.199], [9.369, 1.267, 0.208], [5.677, 5.599, 2.964], [0.553, 13.86, 6.434], [10.936, 12.537, 0.952], [1.439, 6.1, 2.037], [13.068, 1.181, 8.731], [1.164, 9.653, 1.403], [2.487, 5.196, 9.712], [11.189, 3.379, 5.173], [6.934, 6.182, 8.669], [4.066, 7.705, 0.277], [7.171, 4.358, 5.963], [5.326, 6.998, 11.404], [6.667, 2.02, 8.574], [7.937, 13.717, 6.181], [2.966, 9.818, 11.778], [12.425, 9.562, 9.24], [1.606, 2.978, 3.457], [13.245, 8.32, 3.688], [11.669, 6.579, 3.802], [2.164, 10.407, 6.041], [9.126, 5.816, 0.552], [7.736, 7.843, 4.617], [13.725, 11.585, 4.253], [12.702, 13.696, 11.656], [9.945, 11.369, 11.055], [11.267, 12.645, 7.751], [12.264, 0.78, 3.064], [14.043, 10.66, 12.588], [9.802, 3.506, 8.395], [12.15, 6.238, 7.218], [2.413, 9.287, 8.091], [9.54, 9.313, 1.85]]}}, "structure_relaxed_by_dft": {"cubic_cell_side_angstrom": 14.467, "positions_angstrom": {"As": [[11.14, 6.864, 0.297], [3.889, 3.345, 0.741], [11.63, 10.136, 7.182], [7.957, 5.629, 3.887], [0.224, 13.903, 4.141], [8.262, 0.204, 2.243], [8.697, 5.684, 7.418], [4.796, 9.542, 13.899], [5.794, 0.519, 1.741], [10.439, 13.227, 5.742], [13.614, 10.728, 0.514], [9.548, 13.473, 13.63], [5.778, 9.932, 2.629], [10.611, 8.693, 9.921], [5.097, 6.094, 13.711], [0.263, 0.255, 12.486], [7.711, 7.881, 0.499], [12.665, 5.317, 4.873], [6.38, 12.873, 11.789], [9.837, 10.037, 13.674], [12.141, 4.357, 8.287], [5.608, 3.461, 10.478], [5.359, 7.197, 4.867], [10.704, 2.842, 2.774], [12.229, 14.348, 0.857], [14.03, 7.772, 1.523], [0.97, 7.943, 7.231], [2.016, 11.898, 13.175], [8.444, 11.738, 9.497], [5.275, 0.412, 9.477], [7.599, 6.325, 10.996], [0.94, 1.374, 1.547], [14.041, 4.206, 2.27], [3.195, 1.068, 8.249], [3.272, 0.7, 4.838], [10.894, 4.565, 11.751], [11.866, 1.004, 10.071], [1.773, 4.356, 7.745], [0.157, 11.731, 6.67], [7.638, 11.293, 5.614]], "S": [[3.681, 4.395, 13.176], [9.687, 9.178, 7.857], [4.256, 8.957, 4.015], [8.021, 8.92, 12.961], [14.293, 2.945, 0.371], [6.564, 10.987, 10.521]], "Se": [[2.022, 13.487, 11.383], [8.316, 13.857, 10.687], [12.299, 5.062, 13.693], [4.226, 11.118, 1.188], [0.838, 7.024, 9.479], [6.143, 2.509, 0.423], [4.308, 14.043, 6.711], [5.041, 1.427, 11.675], [11.378, 2.183, 12.091], [5.183, 1.708, 3.764], [7.402, 12.474, 14.054], [12.704, 5.384, 10.394], [14.271, 12.975, 1.259], [8.551, 2.152, 3.616], [9.918, 11.086, 4.711], [2.57, 13.336, 3.471], [7.437, 4.097, 11.901], [11.558, 8.44, 12.956], [0.518, 2.36, 11.364], [2.892, 1.25, 0.142], [2.04, 6.106, 6.067], [6.28, 12.018, 3.756], [3.836, 3.19, 7.26], [9.186, 1.182, 0.215], [5.741, 5.712, 2.942], [0.392, 14.145, 6.568], [10.712, 12.507, 1.11], [1.127, 6.043, 2.14], [14.043, 1.832, 9.324], [1.058, 9.647, 1.582], [2.685, 5.589, 9.582], [11.02, 3.555, 5.074], [6.709, 5.999, 8.765], [3.375, 7.659, 14.412], [7.263, 4.458, 5.915], [5.347, 7.118, 11.544], [6.758, 2.155, 8.773], [8.055, 13.576, 6.271], [3.638, 10.558, 12.034], [12.818, 9.374, 9.205], [1.287, 2.944, 3.402], [12.945, 8.456, 3.59], [11.258, 6.814, 3.632], [2.288, 10.881, 5.908], [8.981, 5.826, 0.1], [7.693, 7.931, 4.74], [13.665, 11.75, 4.428], [12.799, 13.691, 11.375], [10.201, 10.875, 10.96], [11.354, 12.455, 7.874], [12.103, 0.865, 3.084], [14.374, 10.781, 12.701], [9.744, 3.907, 8.711], [12.221, 6.385, 7.004], [2.705, 9.523, 7.772], [9.392, 9.221, 1.564]]}}, "run_times": ["melt and quench on a learned NEP in LAMMPS, and an anneal on PET-MAD-S 1.6, 6 runs (98 to 102 atoms): 740 to 1,460 s each on 4 vCPUs (AMD EPYC, Intel Xeon).", "r²SCAN+rVV10 relaxation in VASP, 6 runs (98 to 102 atoms): 590 to 2,590 s each on 16 vCPUs (AMD EPYC, Intel Xeon).", "r²SCAN response to a field in VASP, 4 runs (98 to 102 atoms): 1,636 to 4,001 s each on 16 vCPUs (AMD EPYC).", "r²SCAN+rVV10 force constants in VASP, 4 runs (98 to 102 atoms): 665 to 765 s each on 16 vCPUs (AMD EPYC).", "r²SCAN+rVV10 elastic constants in VASP, 6 runs (98 to 102 atoms): 695 to 1,268 s each on 16 vCPUs (AMD EPYC, Intel Xeon).", "HSE06 levels in VASP, 4 runs (98 to 102 atoms): 170 to 254 s each on 16 vCPUs (AMD EPYC, Intel Xeon).", "r²SCAN optical spectrum in VASP, 4 runs (98 to 102 atoms): 418 to 776 s each on 16 vCPUs (AMD EPYC, Intel Xeon)."]}